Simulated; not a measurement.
{"formula": "BiIn2TaO8", "space_group": "Cmmm", "property": "band gap", "method": {"name": "HSE06, without phonons or spin–orbit coupling, but for the values that name the coupling", "program": "dft", "known_error": "In our tests on 31 oxides and halides of Zn, Cd, Ga, In, Ge, Sn or Sb, HSE06's gap was nearly always narrower than the measured one, by 0.55 eV on average."}, "notes": ["The change that spin–orbit coupling makes to the gap is from HSE06 made self-consistent with it."], "values": {"band_gap_eV": 1.66, "gap_type": "direct", "valence_top_at": "Γ", "conduction_bottom_at": "Γ", "least_direct_gap_eV": 1.66, "band_gap_with_spin_orbit_eV": 1.71, "least_direct_gap_with_spin_orbit_eV": 1.71}, "structure": {"cell": {"a": 6.755, "b": 6.977, "c": 6.535}, "sites": [["Bi", "2a", 0, 0, 0], ["In", "4l", 0, 0.5, 0.2572], ["Ta", "2d", 0, 0, 0.5], ["O", "4g", 0.3023, 0, 0], ["O", "4h", 0.2902, 0, 0.5], ["O", "8n", 0, 0.1867, 0.2633]], "relaxed_in": "r²SCAN", "starting_structure": "a calculated one from the Alexandria database"}, "ground_state": {"method": "r²SCAN", "program": "dft", "energy_above_hull_meV_per_atom": 69, "band_gap_eV": 0.66, "band_gap_with_spin_orbit_eV": 0.7, "magnetic_order": "none"}, "notes_on_the_results": {"notes": ["The coupling changes the ground state's gap by at most a third, and on average narrows its direct gaps by under a third of the least one, so the bands are taken not to be inverted by it."]}, "run_times": {"this_property": ["HSE06 single point with band energies (12 atoms, 108 k-points, bands at 3 k-points): 23 s on 16 vCPUs (AMD EPYC).", "HSE06+SOC single point (12 atoms, 108 k-points): 1.8 min on 16 vCPUs (AMD EPYC).", "Together these used 35 vCPU-minutes."]}}